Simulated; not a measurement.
{"formula": "Cd2GeP4", "space_group": "Pnma", "property": "point defect", "of": {"defect": "O on P's site", "site": ["P", "4c", 0.0992, 0.25, 0.9621]}, "method": {"name": "r²SCAN supercell at one k-point, searched from several starting structures in PBEsol, corrected for its size, and set against HSE06's band edges", "program": "VASP 6.6.1, with our DFT code for the band edges and the permittivity, and pydefect 0.10.1 for the correction"}, "notes": ["O₂ is taken as no richer than at 1000 K and 1 bar, and all else is at 0 K."], "caution": "Some of these results are doubtful; see the notes after them.", "values": {"host_band_gap_eV": 1.26, "stable_charges": [1, 0, -1], "transition_levels": [{"charges": "+1/0", "above_valence_band_eV": 0.69, "below_conduction_band_eV": 0.57}, {"charges": "0/-1", "above_valence_band_eV": 0.8, "below_conduction_band_eV": 0.47}], "formation_energy_with_fermi_level_at_valence_band_top_eV": {"+1": 1.21, "0": 1.91, "-1": 2.7, "-2": 4.41}, "formation_energy_with_fermi_level_in_mid_gap_eV": 1.85, "growth_for_these_energies": {"favours_the_defect": "most", "chemical_potentials_from_elements_at_0_K_eV": {"O": -3.25, "P": -0.27}, "in_equilibrium_with": ["the phases into which the crystal would decompose, in its place", "solid CdP₂ from the Materials Project", "solid Cd₃P₂ from the Materials Project", "solid Cd₂P₂O₇ from the Materials Project"]}, "unpaired_electrons": {"+1": 0, "0": 1, "-1": 0}, "capture_of_a_carrier": {"charge_before": 0, "captures": "hole", "zero_phonon_line_eV": 0.69, "relaxation_energy_eV": 0.26, "mean_phonon_energy_meV": 18, "huang_rhys_factor": 14.7, "classical_barrier_to_nonradiative_capture_eV": 0.17, "emission_peak_if_radiative_eV": 0.43, "emission_width_at_300_K_eV": 0.28}}, "structure": {"cell": {"a": 7.056, "b": 7.043, "c": 12.35}, "sites": [["Cd", "8d", 0.0914, 0.0185, 0.1331], ["Ge", "4c", 0.418, 0.25, 0.9206], ["P", "4c", 0.0959, 0.25, 0.4168], ["P", "4c", 0.0992, 0.25, 0.9621], ["P", "8d", 0.0433, 0.5151, 0.6708]], "relaxed_in": "r²SCAN", "starting_structure": "a guess, made by putting other elements into another crystal's structure, and relaxing or resizing it with learned potentials"}, "ground_state": {"method": "r²SCAN", "program": "our DFT code", "energy_above_hull_meV_per_atom": 31, "magnetic_order": "none"}, "notes_on_the_results": {"notes": ["Charges from +1 to −3 were calculated, in a supercell of 56 atoms whose images lie 10.0 Å apart. There, at one mean-value k-point, away from Γ, VASP relaxed 22 defect structures with PBEsol, and then, with r²SCAN, the best at each charge that the defect held. A relaxation stops, often at its first step in the second functional, once it is predicted to gain under 4 meV more in the first or 8 meV in the second, and that gain is counted. One that runs out of steps may have up to 50 meV left. The size correction (after Kumagai and Oba) uses a static permittivity of 13.5 to 15.4 by axis. Of three sites it is on the one that is lowest at a charge of +1, by 0.28 and 1.10 eV in PBEsol. Its other charges were started only there, and on another site its levels may differ.", "Aligned by the mean electrostatic potential, HSE06's valence-band top lies 0.24 eV below r²SCAN's, and its conduction-band bottom 0.16 eV above r²SCAN's, whose gap is 0.87 eV with the supercell's settings. Unless it is said below, a deep level stays put while those edges move, so its depth changes by that edge's shift.", "At a charge of +1, it has 1 Ge at 1.82 Å and 2 Cd at 2.39 to 2.42 Å, where P had 1 Ge at 2.31 Å and 4 Cd at 2.60 to 2.67 Å (of which 2 Cd are now 3.10 to 3.14 Å away), and lies 0.4 Å off the site. At a charge of 0, with one unpaired electron and 39% of the atoms' spin on two Cd and one O, it has 1 Ge at 1.83 Å and 2 Cd at 2.38 Å, where P had 1 Ge at 2.31 Å and 4 Cd at 2.60 to 2.67 Å (of which 2 Cd are now 2.93 to 2.97 Å away), and lies 0.5 Å off the site. At a charge of −1, it has 1 Ge at 1.81 Å and 2 Cd at 2.30 Å, where P had 1 Ge at 2.31 Å and 4 Cd at 2.60 to 2.67 Å (of which 2 Cd are now 3.26 Å away), and lies 0.9 Å off the site.", "These energies put the crystal 31 meV per atom above its competing phases of other formulas, so it is taken as level with them, which narrows the chemical potentials' range or fixes them.", "At a charge of 0 the defect can capture a hole from the valence-band top, which frees 0.69 eV. The atoms then move, by 5.9 amu^½ Å in mass-weighted distance, and give 0.26 eV to phonons, so the emission peaks at 0.43 eV. Of that relaxation, 0.03 eV is the correction for the cell's size, mostly for the ions' polarisation beyond it. The motion and its forces are only those within the cell. By the forces that set off that motion, the phonons' mean energy is 18 meV, and so the Huang–Rhys factor is 15. That makes the band 0.16 eV wide at half its height in the cold, and 0.28 eV at 300 K. The two states' parabolas cross 0.17 eV up, which is the classical barrier to capture without light. Any error in HSE06's gap passes into these energies. Stiff modes rule the phonons' mean energy, so the Huang–Rhys factor is a lower bound. In our tests in GaN, this method's emission peaks were 0.15 to 0.9 eV too low.", "With the Fermi level at the valence-band top, the formation energy is 6.23 eV at a charge of −3. By these runs that charge is never stable, and in a larger cell the defect may not keep it.", "At a charge of −2, where it isn't stable, the last carriers may be the band's own, which only so small a cell holds near the defect. The charge 0 is stable by only 0.05 eV, which is within this method's error, so it may not be stable at all. Only the nearest neighbours are listed, so longer bonds may be left out.", "The remaining notes are on the crystal's structure and ground state.", "At its size, the gap in r²SCAN is typically 20 to 40% too narrow, by our tests, and can be under half the real one."], "on_the_method": {"known_error": "Twenty donors' levels were 0.15 eV from measured ones on average, but the seven deeper than 0.1 eV were 0.4 off and the worst 1.4; formation energies were 0.5 eV off for Schottky and Frenkel pairs, nearly all in halides, and a like calculation of neutral oxygen vacancies was 0.8 eV off."}}, "run_times": {"this_property": ["Our DFT code, r²SCAN single point (28 atoms, 18 k-points): 19 s on 4 vCPUs (AMD EPYC).", "Our DFT code, HSE06 single point with band energies (28 atoms, 24 k-points, bands at 6 k-points): 4.4 min on 32 vCPUs (AMD EPYC).", "Our DFT code, r²SCAN single point with band energies (28 atoms, 32 k-points, bands at 4 k-points): 36 s on 4 vCPUs (AMD EPYC).", "Our DFT code, r²SCAN DFPT Γ-point phonons, permittivity and Born charges with their ground state (28 atoms, 48 k-points, 320-point k-mesh for the density and further k-points of its own for the field's response): 7.6 min on 16 vCPUs (AMD EPYC).", "pydefect, finite-size charge corrections, 24 runs: 2 s each on 4 vCPUs (Intel Xeon), summing to 48 s.", "Its runs, timed or not, include those on the perfect crystal, and any on an element, but not those behind its hull of competing phases."]}}